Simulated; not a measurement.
{"formula": "SrCaPd4In2", "space_group": "P-6m2", "property": "relaxed structure and formation energy", "method": {"name": "r²SCAN", "program": "dft", "known_error": "On alloys and other crystals with few anions or none in our tests, it missed measured formation enthalpies by 0.05 eV per atom and volumes by 1.5% on average. Its competing phases and elements may have used any of our builds. Put on one zero, their energies agreed within 0.13 meV per atom in nine of ten, but about one magnetic run in fifty ended in another state."}, "notes": ["A learned potential took the relaxation's first steps, and DFT finished it. No distortion of lower symmetry was looked for, except any that an order of spins or orbitals brings, so the crystal may be unstable against one.", "The hull is built from a list of measured and predicted phases of these elements, in the same method. Most of those were relaxed by a learned potential and then loosely by DFT, which in a few left the potential's cell as it was.", "In our tests the cohesive energies of 22 transition metals missed by 0.4 eV per atom on average, and a compound carries its elements' errors in proportion.", "The states at the Fermi level are averaged over about 0.1 eV.", "A label such as Pd1 counts that element's sites, in the structure's order.", "Our list of phases has no other structure of this formula, so none was compared."], "structure": {"cell": {"a": 4.6, "c": 9.644}, "sites": [["Sr", "1a", 0, 0, 0], ["Ca", "1d", "1/3", "2/3", 0.5], ["Pd", "2g", 0, 0, 0.331], ["Pd", "2h", "1/3", "2/3", 0.2003], ["In", "2i", "2/3", "1/3", 0.2637]], "relaxed_in": "r²SCAN", "before_relaxation": {"source": "a calculated one from the Open Quantum Materials Database", "space_group": "P-6m2", "cell": {"a": 4.641, "c": 9.302}, "sites": [["Sr", "1a", 0, 0, 0], ["Ca", "1d", "1/3", "2/3", 0.5], ["Pd", "2g", 0, 0, 0.3379], ["Pd", "2h", "1/3", "2/3", 0.1877], ["In", "2i", "2/3", "1/3", 0.2619]]}}, "values": {"formation_energy_eV_per_atom": -0.707, "energy_above_hull_meV_per_atom": 21, "cohesive_energy_eV_per_atom": 3.84, "band_gap_eV": 0.0, "states_at_fermi_level_per_eV_per_atom": 0.4, "unenhanced_sommerfeld_coefficient_mJ_per_K2_per_mol_of_atoms": 0.94, "density_g_per_cm3": 7.36, "volume_Å3_per_atom": 22.09, "magnetic_order": "none", "dimensions_of_bonding": 3, "is_polar": false, "nearest_neighbours_Å": {"Pd–In": 2.73, "Ca–Pd": 2.89, "Sr–Pd": 3.19}, "neighbours": {"Sr": "8 Pd (2 at 3.19 and 6 at 3.28 Å) and 6 In at 3.68 Å", "Ca": "8 Pd (2 at 2.89 and 6 at 3.12 Å) and 6 In at 3.50 Å", "Pd1": "3 In at 2.73 Å, 4 Pd (3 at 2.94 and 1 at 3.26 Å), 3 Ca at 3.12 Å and 1 Sr at 3.19 Å", "Pd2": "3 In at 2.73 Å, 1 Ca at 2.89 Å, 3 Pd at 2.94 Å and 3 Sr at 3.28 Å", "In": "6 Pd at 2.73 Å, 3 Ca at 3.50 Å and 3 Sr at 3.68 Å [distorted icosahedron]"}, "lowest_mixture_of_other_formulas": [{"formula": "SrPd3In2", "space_group": "P6mm", "share_of_atoms": 0.525, "formation_energy_eV_per_atom": -0.719, "structure_is_from": "our own calculations"}, {"formula": "Ca2Pd3In", "space_group": "R-3m", "share_of_atoms": 0.375, "formation_energy_eV_per_atom": -0.752, "structure_is_from": "Alexandria"}, {"formula": "Sr2Pd2In", "space_group": "C2/c", "share_of_atoms": 0.062, "formation_energy_eV_per_atom": -0.71, "structure_is_from": "the Materials Project"}, {"formula": "SrPd2", "space_group": "Fd-3m", "share_of_atoms": 0.037, "formation_energy_eV_per_atom": -0.661, "structure_is_from": "the Materials Project"}], "energy_above_that_mixture_meV_per_atom": 21}, "notes_on_the_results": {"notes": ["The formation energy is relative to fcc Sr (ferromagnetic in r²SCAN, unlike the real metal; the moments lower that metal by about 8 meV per Sr atom), fcc Ca, fcc Pd (ferromagnetic in r²SCAN, unlike the real metal; the moments lower that metal by about 10 meV per Pd atom) and tetragonal In.", "No lower state came from starting with parallel or opposed spins."]}, "run_times": {"relaxation_and_ground_state": ["The learned potential PET-MAD, first guess at the structure, which DFT may not use (8 atoms): 10 s on 4 vCPUs (AMD EPYC).", "r²SCAN single point, 11 runs: from 10 s (8 atoms, 256 k-points, light settings) to 32 s (16 atoms, 128 k-points, spin-polarised, light settings) on 4 vCPUs (AMD EPYC), summing to 3.5 min.", "r²SCAN relaxation (8 atoms, 256 k-points, 5 steps): 21 s on 4 vCPUs (AMD EPYC).", "r²SCAN single point with band energies (8 atoms, 324 k-points, bands at 114 k-points): 33 s on 4 vCPUs (AMD EPYC).", "Together these used 18 vCPU-minutes."]}}